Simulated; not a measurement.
{"formula": "Ba3FeSn2O9", "space_group": "P-3m1", "property": "magnetic ground state among collinear orders", "method": {"name": "r²SCAN+U (U = 2.5 eV on Fe)", "program": "dft", "known_error": "On oxides and halides with a U in our tests, it told rightly whether a magnet has a net moment or is an antiferromagnet in 158 of 184, missed measured ordered moments by 0.3 μB on average, and gave an order to 10 of 11 that really have none. Its competing phases and elements may have used one too. Put on one zero, their energies agreed within 0.13 meV per atom in nine of ten, but about one magnetic run in fifty ended in another state."}, "notes": ["The moments are spins alone, and a site's is that within a sphere whose radius is about 0.4 of its atom's shortest bond.", "The values with spin–orbit coupling rest on a further run, with no atom moved and the spins started along c. All the others leave it out.", "The polarisation is averaged over about 0.1 eV."], "caution": "Some of these results are doubtful; see the notes after them.", "structure": {"cell": {"a": 5.766, "c": 7.081}, "sites": [["Ba", "1a", 0, 0, 0], ["Ba", "2d", "1/3", "2/3", 0.3383], ["Fe", "1b", 0, 0, 0.5], ["Sn", "2d", "1/3", "2/3", 0.8301], ["O", "3e", 0.5, 0, 0], ["O", "6i", 0.1632, 0.8368, 0.6615]], "relaxed_in": "r²SCAN+U (U = 2.5 eV on Fe)", "starting_structure": "a calculated one from the Alexandria database"}, "values": {"magnetic_order": "ferromagnetic", "kind_of_order_is_decided_in_this_method": true, "net_moment_μB_per_formula_unit": 4.0, "magnetisation_T": 0.23, "site_moments_μB": {"Fe": 3.68}, "spin_polarisation_at_fermi_level_percent": 97, "whole_band_gap_of_the_insulating_spin_eV": 2.34, "with_spin_orbit": {"sizes_of_spin_moments_μB": {"Fe": 3.68}, "net_spin_moment_μB_per_formula_unit": 4.0}, "without_it_on_the_same_k_points": {"sizes_of_spin_moments_μB": {"Fe": 3.68}, "net_spin_moment_μB_per_formula_unit": 4.0}, "list_of_orders": [{"order": "parallel spins", "energy_meV_per_magnetic_atom": 0}, {"order": "spins opposed in none of the Fe–Fe pairs at 5.77 Å and all at 7.08 Å", "energy_meV_per_magnetic_atom": 13.7}, {"order": "spins opposed in 1/3 of the Fe–Fe pairs at 5.77 Å and none at 7.08 Å", "energy_meV_per_magnetic_atom": 46}, {"order": "spins opposed in 2/3 of the Fe–Fe pairs at 5.77 Å and none at 7.08 Å", "energy_meV_per_magnetic_atom": 95}]}, "ground_state": {"method": "r²SCAN+U", "program": "dft", "energy_above_hull_meV_per_atom": 43}, "notes_on_the_results": {"notes": ["By their coarse meshes of k-points, the list's energies can be several meV off.", "This is the lowest state found from six collinear starts. The list's distances and energies, per Fe, are from rougher runs with fewer k-points, on the structure relaxed from parallel spins. With the full k-points, and relaxed only where that promised a gain, the best other state lies 12.8 meV per Fe higher. The list leaves out further states, from +98 up.", "The Fe ions lie on a symmetry axis and, by a rough count from the net moment, may have their d level partly filled, and no run started from a Jahn–Teller distortion that alternates from ion to ion. So r²SCAN+U could have missed a gap that needs such a distortion, or an order of the orbitals or charges.", "The electrons with a U may settle in several states, and this is the lowest that a search found in this cell.", "The ground state's Fermi level lies about 0.5 eV below a gap of about 1.7 eV, with 1 hole between them for every 15 atoms. It is a half-metal, with its gap in the minority spin.", "The crystal comes out as a metal with its U, which suits insulators: a U favours moments, and an order of charges or orbitals that would open a gap can be missed."]}}